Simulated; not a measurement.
{"formula": "Ba2Sr6Ir", "space_group": "Fm-3m", "property": "Mössbauer parameters", "of": {"nucleus": "193Ir"}, "method": {"name": "r²SCAN", "program": "dft", "known_error": "In our tests its isomer shifts missed 7 measured ones by 0.12 mm/s on average, of a range of 2.5, but none was in an alloy."}, "notes": ["The parameters are for atoms at rest. They are calculated with harder PAW data than usual. Velocities are for the γ ray of 73 keV.", "The hyperfine field rests on the calculated magnetic order, leaves out its orbital and dipolar parts, which can be as large, and isn't given as a value. It has hardly been tested at this nucleus, and may be several times off.", "The isomer shift is against Ir metal, from the density at the nucleus by a straight line that is fitted to the measured shifts of 7 sites. So few sites make the known error itself unsure, and five of them are complex ions, which we calculated in salts of our own choice.", "The values leave out spin–orbit coupling."], "caution": "The crystal's structure or ground state is in some doubt; see the notes after the results.", "structure": {"cell": {"a": 12.344}, "sites": [["Ba", "8c", 0.25, 0.25, 0.25], ["Sr", "24e", 0.2378, 0, 0], ["Ir", "4a", 0, 0, 0]], "relaxed_in": "r²SCAN", "starting_structure": "a calculated one from the Alexandria database"}, "values": {"sites": {"Ir": {"isomer_shift_mm_per_s": 2.88, "quadrupole_splitting_mm_per_s": 0, "contact_hyperfine_field_T": null}}}, "ground_state": {"method": "r²SCAN", "program": "dft", "energy_above_hull_meV_per_atom": 14, "magnetic_order": "ferromagnetic", "kind_of_order_is_decided_in_this_method": false}, "notes_on_the_results": {"notes": ["At Ir the calculation gives a contact hyperfine field of +18.4 T, counted as positive along the crystal's net spin moment.", "By Löwdin's projections, Ir's d orbitals hold 8.35 electrons. These counts move charge from anions to cations, so they compare only between sites with like neighbours, and to about 0.03 electron.", "The remaining notes are on the crystal's structure and ground state.", "The magnetic order is undecided, since the lowest states are too close to rank with confidence. DFT often gives a metal weak moments that the real one lacks, so this one's may not be real."]}, "run_times": {"this_property": ["r²SCAN single point with electric field gradients, 2 runs (9 atoms, spin-polarised, 800 eV cutoff): 2.9 min (432 k-points) and 4.5 min (1,024 k-points) on 16 vCPUs (AMD EPYC).", "r²SCAN single point (9 atoms, 6×6×6 k-mesh, spin-polarised): 4.9 min on 4 vCPUs (AMD EPYC).", "Together these used 2.3 vCPU-hours."]}}